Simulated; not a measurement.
{"formula": "Ta2FePd9", "space_group": "P4/mmm", "property": "Bader charges", "method": {"name": "r²SCAN, with Bader's analysis of the density", "program": "our DFT code", "known_error": "In our tests on over 100 crystals, our DFT code's and VASP's mean charges of an element differed by 0.01 e in the median, and by about 0.3 e at most, in perchlorates, where our DFT code's match a calculation with all the electrons."}, "notes": ["Sites are numbered by element in the order of the structure's list, and are given only where an element's atoms differ by 0.05 e or more.", "A Bader charge is not an oxidation state: in a salt it's usually smaller, and in an alloy it also counts how the atoms share the space.", "Our own script averages the atoms' charges, and gives any maximum of the density on a bond between two like atoms of a non-metal or metalloid to those atoms.", "Electrons between the atoms, as in an electride, count as an atom's unless the density has a maximum there.", "The values leave out spin–orbit coupling.", "The remaining notes are on the crystal's structure and ground state.", "r²SCAN puts the magnetic metals Cr, Fe and Co too low in energy beside many of their compounds, so one that has been made can seem unstable, most of all where that element is among its competing phases.", "r²SCAN can give a metal moments that are too large, or that the real one lacks, and can choose the wrong order."], "caution": "The crystal's structure or ground state is in some doubt; see the notes after the results.", "values": {"mean_charges_e": {"Ta": 1.61, "Fe": 0.73, "Pd": -0.44}, "charges_of_unlike_sites_e": {"Pd1": -0.34, "Pd2": -0.48, "Pd3": -0.5, "Pd4": -0.41}, "mean_basin_volumes_Å3": {"Ta": 12.8, "Fe": 11.6, "Pd": 15.9}}, "structure": {"cell": {"a": 3.919, "c": 11.729}, "sites": [["Ta", "2g", 0, 0, 0.3247], ["Fe", "1a", 0, 0, 0], ["Pd", "1c", 0.5, 0.5, 0], ["Pd", "2e", 0, 0.5, 0.5], ["Pd", "2h", 0.5, 0.5, 0.336], ["Pd", "4i", 0, 0.5, 0.169]], "relaxed_in": "r²SCAN", "starting_structure": "a calculated one from the Alexandria database"}, "ground_state": {"method": "r²SCAN", "program": "our DFT code", "energy_above_hull_meV_per_atom": 32, "magnetic_order": "antiferromagnetic"}, "notes_on_the_results": {"notes": ["The remaining notes are on the crystal's structure and ground state.", "In its magnetic order, a distortion strains the crystal by up to 0.4%, which is averaged out in the structure that is given."]}, "run_times": {"this_property": ["Our DFT code, r²SCAN single point with Bader charges (24 atoms, 270 k-points, spin-polarised): 4.2 min on 16 vCPUs (Intel Xeon)."]}}